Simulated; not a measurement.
{"material": "amorphous Ge₁₄Ga₈Te₇₈", "nominal_atomic_percent": {"Ga": 8.0, "Ge": 14.0, "Te": 78.0}, "how_its_cells_were_made": "A learned potential (a NEP) cooled 6 melts of about 100 atoms (starting temperature 1200 K) at 0.7 K/ps, under 0.3 GPa, and another, PET-MAD, annealed them. VASP, in r²SCAN+rVV10 without spin, then relaxed each glass's atoms and volume at 0 K. The melts were cooled under a load, which was chosen to bring six trial glasses near their measured densities. So fast a quench leaves more disorder than a real glass has, and the composition may really crystallise or unmix.", "cell": "Number 2 of 6. One cell's values scatter about the glass's.", "atoms_in_the_cell": {"Ga": 8, "Ge": 14, "Te": 78}, "structure": {"method": "A learned potential's quench, last relaxed in r²SCAN+rVV10 by our DFT code.", "cubic_cell_side_angstrom": 15.246, "positions_angstrom": {"Ga": [[5.7, 11.69, 4.2], [8.51, 8.8, 5.18], [7.87, 1.7, 3.91], [14.18, 6.55, 4.39], [6.91, 0.31, 8.81], [11.64, 9.77, 0.01], [10.28, 3.08, 12.68], [12.95, 4.3, 10.13]], "Ge": [[0.65, 3.34, 5.8], [9.86, 2.14, 8.71], [14.16, 12.87, 0.56], [14.13, 9.44, 2.56], [2.18, 13.75, 1.74], [4.08, 10.83, 13.62], [8.27, 13.65, 1.67], [9.84, 2.36, 0.56], [2.87, 1.64, 14.48], [0.59, 11.64, 8.51], [10.19, 11.75, 12.56], [8.23, 11.13, 13.9], [0.88, 15.09, 5.59], [7.39, 10.58, 10.08]], "Te": [[14.23, 13.83, 4.23], [10.13, 0.41, 4.4], [8.43, 5.15, 5.87], [1.06, 11.4, 0.9], [3.34, 8.2, 14.05], [8.23, 1.96, 13.84], [5.37, 5.3, 11.25], [11.85, 3.55, 14.7], [14.55, 15.14, 1.8], [4.15, 8.91, 9.54], [15.14, 10.64, 12.02], [0.95, 7.59, 3.11], [13.74, 13.68, 13.34], [6.62, 6.09, 14.42], [6.46, 9.79, 12.47], [7.56, 2.72, 9.76], [2.94, 6.51, 11.8], [0.27, 7.67, 15.01], [10.99, 14.07, 13.51], [4.63, 2.43, 12.71], [4.91, 10.01, 0.81], [0.62, 2.98, 14.59], [12.07, 5.41, 7.89], [2.44, 6.93, 6.03], [11.04, 3.21, 6.59], [2.31, 11.14, 10.56], [0.26, 3.84, 10.33], [15.17, 5.73, 6.8], [10.52, 0.0, 1.61], [9.19, 7.16, 13.85], [5.93, 6.65, 8.71], [7.5, 13.57, 14.31], [1.8, 11.59, 4.43], [2.53, 0.99, 3.88], [9.68, 9.64, 7.37], [15.09, 7.88, 12.24], [12.74, 4.56, 3.59], [3.43, 14.55, 10.36], [6.78, 2.85, 5.97], [4.49, 2.59, 1.09], [9.56, 5.26, 11.42], [3.66, 5.19, 0.37], [11.7, 1.96, 10.63], [5.6, 10.84, 8.14], [0.35, 9.04, 7.39], [2.48, 14.34, 14.33], [0.01, 1.41, 7.46], [6.44, 7.17, 5.43], [12.45, 14.14, 8.85], [11.99, 9.91, 12.68], [15.06, 14.03, 9.79], [9.11, 3.77, 2.66], [3.48, 5.27, 8.07], [10.39, 7.54, 3.72], [9.32, 15.08, 7.66], [13.35, 10.29, 8.73], [6.1, 13.98, 10.79], [2.29, 13.12, 6.72], [12.15, 6.22, 11.7], [4.72, 6.2, 2.79], [12.07, 11.76, 1.66], [3.99, 9.99, 5.16], [8.2, 10.98, 3.82], [4.86, 12.6, 1.87], [15.07, 3.08, 3.32], [6.81, 13.33, 5.88], [12.63, 8.68, 4.88], [15.07, 1.86, 12.22], [7.33, 6.11, 1.85], [3.25, 3.1, 5.67], [9.29, 12.38, 10.22], [9.03, 9.41, 0.53], [12.64, 12.24, 6.87], [3.66, 2.05, 10.14], [12.86, 7.58, 0.87], [6.42, 0.25, 2.32], [8.66, 8.32, 9.53], [5.16, 0.15, 6.81]]}}, "density": {"method": "The volume that VASP's r²SCAN+rVV10 gave after the learned potential's quench.", "known_error": "It was about 4% under the measured density in 32 chalcogenide glasses and films.", "g_per_cm3": 5.4}, "thermal_conductivity": {"method": "Calculated by the harmonic theory of Allen and Feldman, in r²SCAN+rVV10 without spin, by our plane-wave PAW DFT code. That relaxed the cell's atoms again at its volume, to 0.003 eV/Å, and found its force constants by perturbation theory, at 420 eV and Γ. They were interpolated to 4×4×4 wavevectors. The long-ranged forces of the Born charges are left out in this cell, where the filled and empty levels at that k-point, which may be a defect's, lie within 0.5 eV, and the levels there are smeared by 0.05 eV. A mode's diffusivity sums its couplings to the others by the heat flux, and we gave that sum's delta function a Gaussian's standard deviation of 0.27 meV, which is four spacings of the lower half of the modes. The modes have Bose–Einstein statistics, and the structure is frozen at every temperature. Anharmonicity, the long free paths of sound waves, any electrons' heat and a film's interfaces are left out.", "known_error": "It usually reads low, and it failed its check on changes. For about 35 chalcogenide glasses and films at room temperature, it gave a median of about 0.75 of the measured value, and 0.6 to 1.15 for eight in ten. Most bulk selenides read about 0.7, as did Ge₂Sb₂Te₅, the best-measured film, while one laboratory's films and two Te-rich glasses mostly read high. It followed the changes among bulk Ge–Ga–Se glasses, but among like tellurides it did worse than assuming none. Other temperatures are unchecked, and many such glasses soften or crystallise below 600 K.", "at_300_k_w_per_m_k": 0.133, "along_x_y_and_z_at_300_k_w_per_m_k": [0.124, 0.138, 0.136], "by_temperature_w_per_m_k": {"100 K": 0.126, "150 K": 0.13, "200 K": 0.131, "250 K": 0.132, "300 K": 0.133, "400 K": 0.133, "500 K": 0.133, "600 K": 0.133}}, "run_times": ["r²SCAN+rVV10 relaxation, perturbation theory and Allen–Feldman sums in our DFT code (100 atoms): 5,217 s on 16 vCPUs (AMD EPYC)."]}